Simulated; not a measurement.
{"formula": "MnSc2CrO6", "space_group": "P2_1/c", "property": "band gap and magnetic moments under pressure", "method": {"name": "r²SCAN+U (U = 1.7 eV on Mn and 1 eV on Cr), from cells of slightly less and more volume with the shape and atoms relaxed, at 0 K", "program": "dft", "known_error": "In our tests of r²SCAN on nine mostly stiff crystals without moments, the gap's dE/d ln V was on average 1.0 eV from the measured one and its dE/dP 7 meV per GPa, though a soft crystal's error per GPa can be many times that, and those tests say nothing of a magnet's slopes."}, "notes": ["The remaining notes are on the crystal's structure and ground state.", "In our tests on oxides, the gap in r²SCAN with a U missed measured ones by 0.5 eV on average, and was about as often too wide as too narrow.", "r²SCAN+U can choose the wrong magnetic order, or give one to a crystal that really has none."], "caution": "Some of these results are doubtful; see the notes after them.", "structure": {"cell": {"a": 4.953, "b": 5.276, "c": 9.461, "beta": 123.51}, "sites": [["Cr", "2a", 0, 0, 0], ["Mn", "2d", 0.5, 0, 0.5], ["Sc", "4e", 0.226, 0.068, 0.7566], ["O", "4e", 0.1123, 0.1982, 0.4147], ["O", "4e", 0.24, 0.7015, 0.4295], ["O", "4e", 0.382, 0.0728, 0.2322]], "relaxed_in": "r²SCAN+U (U = 1.7 eV on Mn and 1 eV on Cr)", "starting_structure": "a guess, made by putting other elements into a known structure and scaling its cell"}, "values": {"gap_slope_with_pressure_meV_per_GPa": null, "gap_slope_with_log_volume_eV": null, "least_direct_gap_slope_with_log_volume_eV": null, "log_moment_slope_with_log_volume": 0.24, "hydrostatic_bulk_modulus_GPa": 167}, "ground_state": {"method": "r²SCAN+U", "program": "dft", "energy_above_hull_meV_per_atom": 39, "band_gap_eV": 1.67, "magnetic_order": "antiferromagnetic"}, "notes_on_the_results": {"notes": ["With 2% less and more volume (steps of 0.02 in ln V), and the shape and atoms relaxed, in the same magnetic order, the pressure changes by +3.55 and −3.14 GPa, which is a bulk modulus of 167 GPa. Each 1% of volume changes a by 0.21%, b by 0.11% and c by 0.56%, and the angles too.", "The r²SCAN+U gap changes by −41 meV when squeezed and by +27 meV when stretched. Those make no single slope. The squeezed side alone gives a dE/d ln V of 2.04 eV and the stretched side 1.35, and neither counts as a result.", "The least direct gap changes by −40 meV when squeezed and by +26 meV when stretched. Those make no single slope. The squeezed side alone gives a dE/d ln V of 2.02 eV and the stretched side 1.32, and neither counts as a result.", "The integral of the spin density's size, which is 0.72 μB per atom, changes by −0.48% when squeezed and by +0.49% when stretched, so d ln m/d ln V is 0.24."]}, "run_times": {"this_property": ["r²SCAN+U relaxation in a fixed cell, 9 runs (20 atoms, 200 k-points, spin-polarised): from 35 s (1 step) to 90 s (4 steps) on 16 vCPUs (AMD EPYC), summing to 10 min.", "r²SCAN+U single point with band energies, 3 runs (20 atoms, 200 k-points, bands at 94 k-points, spin-polarised): 36 to 49 s each on 16 vCPUs (AMD EPYC), summing to 2.0 min.", "Together these used 3.3 vCPU-hours."]}}